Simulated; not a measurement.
{"series": "Loss of X from CCl3X as a radical, in the gas", "what_changes": "the ligand X", "about": "These values are gathered from the members' own records, and the series may have further members that aren't given here. A pair of members is compared in the methods that have both. The methods disagree on it if two put it in opposite orders, each by more than any stated margin, and it's otherwise too close to tell if one is within that margin. Signs are counted likewise. A percentage is null where the mean size is within the margin. Agreement between methods doesn't show that they're right.", "quantities": [{"quantity": "the reaction's enthalpy at 298 K, in kJ/mol", "methods_and_checks": ["Single points, in Gaussian bases, on PBE0-D3(BJ) structures, with shared vibrational and spin–orbit terms. CCSD(T) is in a triple-zeta basis, with MP2's correction to quadruple zeta. A member may never have been made. The check that follows covers only the members that are marked as within it. On 36 measured main-group bond enthalpies (nearly all to H, halogens or alkyls, and none of them to Ga or In), ωB97M-V is off by a mean of 10 kJ/mol (3.1%), and passes the marks that were set beforehand."], "members": [{"member": "CHCl3 (X = H)", "note": "It's within the check.", "ωB97M-V": 389.9, "PBE0-D3(BJ)": 369.3, "r²SCAN-D4": 364.1, "ωB97M(2)": 391.5, "CCSD(T)": 391.7}, {"member": "CFCl3 (X = F)", "note": "It's within the check.", "ωB97M-V": 441.9, "PBE0-D3(BJ)": 420.6, "r²SCAN-D4": 423.6, "ωB97M(2)": 438.6, "CCSD(T)": 436.0}, {"member": "CCl4 (X = Cl)", "note": "It's within the check.", "ωB97M-V": 286.8, "PBE0-D3(BJ)": 271.6, "r²SCAN-D4": 264.8, "ωB97M(2)": 286.4, "CCSD(T)": 281.4}], "agreement": {"margin": 4.0, "all methods": {"on_each_member's_sign": {"agree": 3, "disagree": 0}, "on_each_pair's_order": {"agree": 3, "disagree": 0}}, "PBE0-D3(BJ) against ωB97M-V": {"on_each_member's_sign": {"agree": 3, "disagree": 0}, "on_each_pair's_order": {"agree": 3, "disagree": 0}, "mean_difference": -19.0, "mean_absolute_difference_as_percent_of_the_mean_size": 5.1, "mean_absolute_difference_in_changes_between_members_as_percent_of_their_mean_size": 3.9}, "r²SCAN-D4 against ωB97M-V": {"on_each_member's_sign": {"agree": 3, "disagree": 0}, "on_each_pair's_order": {"agree": 3, "disagree": 0}, "mean_difference": -22.0, "mean_absolute_difference_as_percent_of_the_mean_size": 5.9, "mean_absolute_difference_in_changes_between_members_as_percent_of_their_mean_size": 4.8}, "ωB97M(2) against ωB97M-V": {"on_each_member's_sign": {"agree": 3, "disagree": 0}, "on_each_pair's_order": {"agree": 3, "disagree": 0}, "mean_difference": -0.7, "mean_absolute_difference_as_percent_of_the_mean_size": 0.5, "mean_absolute_difference_in_changes_between_members_as_percent_of_their_mean_size": 3.2}, "CCSD(T) against ωB97M-V": {"on_each_member's_sign": {"agree": 3, "disagree": 0}, "on_each_pair's_order": {"agree": 3, "disagree": 0}, "mean_difference": -3.17, "mean_absolute_difference_as_percent_of_the_mean_size": 1.2, "mean_absolute_difference_in_changes_between_members_as_percent_of_their_mean_size": 5.0}}}, {"quantity": "the length of the bond that breaks, in Å", "methods_and_checks": ["Relaxed in PBE0-D3(BJ), in the DFT code. On 33 measured gas-phase bond lengths, PBE0-D3(BJ) is off by a mean of 0.009 Å (0.5%), and passes the marks that were set beforehand."], "members": [{"member": "CHCl3 (X = H)", "PBE0-D3(BJ)": 1.084}, {"member": "CFCl3 (X = F)", "PBE0-D3(BJ)": 1.334}, {"member": "CCl4 (X = Cl)", "PBE0-D3(BJ)": 1.763}]}]}